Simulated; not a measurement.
{"formula": "RbTl3Cl4", "space_group": "Cmmm", "property": "refractive index and optical absorption", "method": {"name": "r²SCAN+rVV10 by independent particles, moved to HSE06's gap, without excitons, local fields, phonons or spin–orbit coupling", "program": "dft", "known_error": "In our tests on 54 crystals with direct gaps over 1.2 eV, it missed the refractive index measured below the gap by 3% on average, while Abbe numbers were about a quarter too high, and absorption near the edge was often only half the measured."}, "notes": ["If p, d or f levels of Tl form a band edge, spin–orbit coupling mixes them, which can shrink the spread between polarisations.", "The onsets share the error of HSE06's gap. In our tests on ten halides of Tl or Pb, HSE06 without spin–orbit coupling missed the measured gap by 0.3 eV on average, either way.", "In our tests on five halides of Tl or Pb, HSE06's gap with the coupling was 0.4 to 1.0 eV narrower than the measured one.", "The remaining notes are on the crystal's structure and ground state.", "Without spin–orbit coupling, the gap in r²SCAN+rVV10 of a halide of Tl or Pb is typically about 10% too narrow.", "With spin–orbit coupling a gap in r²SCAN+rVV10 is usually too narrow, so it needn't be nearer the real one than the gap without."], "caution": "Some of these results are doubtful; see the notes after them.", "values": {"refractive_index_at_long_wavelengths": 1.95, "electronic_permittivity": 3.79, "refractive_index_at_589_nm": 2.01, "refractive_index_at_589_nm_by_polarisation": {"along a": 2.01, "along b": 2.02, "along c": 2.01}, "birefringence_at_long_wavelengths": 0.002, "birefringence_at_589_nm": 0.002, "abbe_number": 18, "onset_of_direct_absorption_at_1_per_μm_eV": 3.47, "onset_above_band_gap_eV": 0.06, "onset_of_direct_absorption_at_10_per_μm_eV": 4.36, "direct_absorption_at_589_nm_per_μm": 0, "efficiency_of_an_ideal_solar_cell_0.5_μm_thick_by_direct_absorption_percent": 1.3}, "structure": {"cell": {"a": 9.059, "b": 12.809, "c": 4.532}, "sites": [["Rb", "2a", 0, 0, 0], ["Tl", "2b", 0.5, 0, 0], ["Tl", "4f", 0.25, 0.25, 0.5], ["Cl", "4h", 0.2524, 0, 0.5], ["Cl", "4i", 0, 0.2509, 0]], "relaxed_in": "r²SCAN+rVV10", "starting_structure": "a calculated one from the Alexandria database"}, "ground_state": {"method": "r²SCAN+rVV10", "program": "dft", "energy_above_hull_meV_per_atom": 31, "magnetic_order": "none"}, "notes_on_the_results": {"notes": ["Every transition is moved up by 0.52 eV, which makes the least direct gap 3.41 eV, as in HSE06. That is also its band gap.", "The transition across r²SCAN+rVV10's least direct gap, at Γ, is allowed: its Kane energy 2|p|²/m is 1.57 eV, as a mean over polarisations (4.7 along a, 0.00 along b and 0.00 along c).", "Some polarisation reaches 1 per μm at 3.44 eV, and at 3.82 eV all of them do, a spread of 0.38 eV. By axis, it is first reached at 3.44 eV along a, 3.82 eV along b and 3.44 eV along c.", "Up to 10 eV, the mean ε₂, smoothed by 0.1 eV, has peaks of 7.1 at 6.2 eV and 4.0 at 8.3 eV.", "Spin–orbit coupling, which is left out, narrows the least direct gap by 0.30 eV, and may move the onsets by as much. A solar cell's efficiency could be far from this one."]}, "run_times": {"this_property": ["HSE06 single point with band energies (8 atoms, 45 k-points, bands at 4 k-points): 8 s on 16 vCPUs (AMD EPYC).", "r²SCAN+rVV10 single point with independent-particle optics (8 atoms, 54 k-points, 84 bands, k·p interpolation between the k-points): 32 s on 4 vCPUs (Intel Xeon).", "r²SCAN+rVV10 single point with independent-particle optics (8 atoms, 54 k-points, 1 k-point for the optics, 19 empty bands): 18 s on 4 vCPUs (Intel Xeon).", "Together these used 5.5 vCPU-minutes."]}}